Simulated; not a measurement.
{"formula": "Y6Si2AsTe3", "space_group": "C2/m", "property": "electric field gradients and quadrupole couplings", "method": {"name": "r²SCAN+rVV10", "program": "dft", "known_error": "In our tests on 74 crystals, 83 quadrupole couplings of various elements lay typically 10% from the measured ones, and within 25% four times in five, though small ones can be far off."}, "notes": ["The gradients are for atoms at rest. Vzz is the tensor's principal value of largest size. A coupling is the size of eQVzz/h, for the isotope's tabulated quadrupole moment Q (Stone, IAEA, INDC(NDS)-0833, 2021). A site's number counts its element's sites in the structure's order.", "Spin–orbit coupling is left out, which can move the gradients at and beside Te. In our tests it moved some heavy elements' by next to nothing, and Bi's in Bi₂Se₃ by over half."], "caution": "Some of these results are doubtful; see the notes after them.", "values": {"sites": {"Y1": {"Vzz_1e21_V_per_m2": 2.4, "asymmetry": 0.33}, "Y2": {"Vzz_1e21_V_per_m2": 0.83, "asymmetry": 0.14}, "Y3": {"Vzz_1e21_V_per_m2": -2.34, "asymmetry": 0.14}, "Si": {"Vzz_1e21_V_per_m2": 0.29, "asymmetry": 0.1}, "As": {"Vzz_1e21_V_per_m2": 0.91, "asymmetry": 0.55, "Vzz_axis": "at 57° to its shortest bond (to Y)", "isotope": "75As", "quadrupole_coupling_size_MHz": 6.83, "highest_NQR_line_MHz": 3.58}, "Te1": {"Vzz_1e21_V_per_m2": 1.91, "asymmetry": 0.4}, "Te2": {"Vzz_1e21_V_per_m2": 1.7, "asymmetry": 0.15}}}, "structure": {"cell": {"a": 18.622, "b": 4.207, "c": 8.562, "beta": 104.62}, "sites": [["Y", "4i", 0.1617, 0, 0.1035], ["Y", "4i", 0.1737, 0, 0.5662], ["Y", "4i", 0.4909, 0, 0.7637], ["Si", "4i", 0.3336, 0, 0.6676], ["As", "2a", 0, 0, 0], ["Te", "2c", 0, 0, 0.5], ["Te", "4i", 0.335, 0, 0.1661]], "relaxed_in": "r²SCAN+rVV10", "starting_structure": "a calculated one from the Alexandria database"}, "ground_state": {"method": "r²SCAN+rVV10", "program": "dft", "energy_above_hull_meV_per_atom": 0, "magnetic_order": "none"}, "notes_on_the_results": {"notes": ["By Löwdin's projections, As's p orbital along the axis of Vzz holds 1.38 electrons, and the two across it 1.36 each on average. These counts move charge from anions to cations, so they compare only between sites with like neighbours, and to about 0.03 electron. In our tests an imbalance of under 0.2 electron followed the gradient poorly.", "At Y1, Y2, Y3, Si, Te1 and Te2, a coarser mesh of k-points may change the gradient by up to a quarter, or by 0.04 × 10²¹ V/m² where it is small."]}, "run_times": {"this_property": ["r²SCAN+rVV10 single point with electric field gradients, 2 runs (12 atoms): 16 s (288 k-points) and 28 s (600 k-points) on 16 vCPUs (AMD EPYC).", "r²SCAN+rVV10 single point (12 atoms, 288 k-points): 21 s on 16 vCPUs (AMD EPYC).", "Together these used 17 vCPU-minutes."]}}